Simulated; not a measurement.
{"series": "Core levels after adsorption of the methylaluminium chlorides on bare MgO(100)", "what_changes": "the number of Cl", "about": "These values are gathered from the members' own records, and the series may have further members that aren't given here. A pair of members is compared in the methods that have both. The methods disagree on it if two put it in opposite orders, each by more than any stated margin, and it's otherwise too close to tell if one is within that margin. Signs are counted likewise. A percentage is null where the mean size is within the margin. Agreement between methods doesn't show that they're right.", "quantities": [{"quantity": "Al 2p3/2 binding energy from the clean face's vacuum level, in eV", "methods_and_checks": ["Plane-wave PAW DFT in VASP 6.6.1, as the difference of total energies with and without a core hole, corrected on a surface for the hole's periodic images. Each functional takes the same structure, which r²SCAN+rVV10 in our DFT code relaxed, mostly from a learned potential's proposal. Each element's binding energies are tied to one measured line, so the functionals' agreement on their size shows little, and it's their changes between members that test them. The runs have a frozen core, and on our test molecules r²SCAN's 2p shifts of Al, Si, P and S were on average 6 to 7% larger than all-electron PySCF's, by up to 0.6 eV, and some metals' were off by as large a share or more. A small shift whose initial- and final-state parts nearly cancel can be off by a larger one. A member with unlike atoms of an element gives the sort that its note names. Unless the quantity names an element, that atom can be of another element from one member to the next, as the one that binds comes first. Outside metals each face has its own zero, its vacuum level, so a change of binding energy between faces includes that of their potentials, and spectra wouldn't show it as it stands. Members can differ in their site and coverage, and their own records have the known errors."], "members": [{"member": "AlMe3", "note": "2p3/2 of Al in AlMe3, bonded to 3 C, and to O of the surface; its sort is unchecked against measurements", "r²SCAN": 76.88, "HSE06": 76.75, "PBEsol": 76.81}, {"member": "AlMe2Cl", "note": "2p3/2 of Al in AlMe2Cl, bonded to 2 C and Cl, and to O of the surface; its sort is unchecked against measurements", "r²SCAN": 77.61, "HSE06": 77.5, "PBEsol": 77.5}, {"member": "AlCl3", "note": "2p3/2 of Al in AlCl3, bonded to 3 Cl, and to O of the surface; its sort is unchecked against measurements", "r²SCAN": 79.32, "HSE06": 79.22, "PBEsol": 79.09}], "agreement": {"margin": 0.1, "all methods": {"on_each_member's_sign": {"agree": 3, "disagree": 0}, "on_each_pair's_order": {"agree": 3, "disagree": 0}}, "HSE06 against r²SCAN": {"on_each_member's_sign": {"agree": 3, "disagree": 0}, "on_each_pair's_order": {"agree": 3, "disagree": 0}, "mean_difference": -0.113, "mean_absolute_difference_as_percent_of_the_mean_size": 0.1, "mean_absolute_difference_in_changes_between_members_as_percent_of_their_mean_size": 1.2}, "PBEsol against r²SCAN": {"on_each_member's_sign": {"agree": 3, "disagree": 0}, "on_each_pair's_order": {"agree": 3, "disagree": 0}, "mean_difference": -0.137, "mean_absolute_difference_as_percent_of_the_mean_size": 0.2, "mean_absolute_difference_in_changes_between_members_as_percent_of_their_mean_size": 6.6}}}, {"quantity": "shift of the named atom's line from the free molecule's, in eV", "methods_and_checks": ["Plane-wave PAW DFT in VASP 6.6.1, as the difference of total energies with and without a core hole, corrected on a surface for the hole's periodic images. Each functional takes the same structure, which r²SCAN+rVV10 in our DFT code relaxed, mostly from a learned potential's proposal. Each element's binding energies are tied to one measured line, so the functionals' agreement on their size shows little, and it's their changes between members that test them. The runs have a frozen core, and on our test molecules r²SCAN's 2p shifts of Al, Si, P and S were on average 6 to 7% larger than all-electron PySCF's, by up to 0.6 eV, and some metals' were off by as large a share or more. A small shift whose initial- and final-state parts nearly cancel can be off by a larger one. A member with unlike atoms of an element gives the sort that its note names. Unless the quantity names an element, that atom can be of another element from one member to the next, as the one that binds comes first. Outside metals each face has its own zero, its vacuum level, so a change of binding energy between faces includes that of their potentials, and spectra wouldn't show it as it stands. Members can differ in their site and coverage, and their own records have the known errors."], "members": [{"member": "AlMe3", "note": "2p3/2 of Al in AlMe3, bonded to 3 C, and to O of the surface; counted from free AlMe3's Al bonded to 3 C; its sort is unchecked against measurements", "r²SCAN": -2.46, "HSE06": -2.55, "PBEsol": -2.51}, {"member": "AlMe2Cl", "note": "2p3/2 of Al in AlMe2Cl, bonded to 2 C and Cl, and to O of the surface; counted from free AlMe2Cl's Al bonded to 2 C and Cl; its sort is unchecked against measurements", "r²SCAN": -2.84, "HSE06": -2.94, "PBEsol": -2.86}, {"member": "AlCl3", "note": "2p3/2 of Al in AlCl3, bonded to 3 Cl, and to O of the surface; counted from free AlCl3's Al bonded to 3 Cl; its sort is unchecked against measurements", "r²SCAN": -3.32, "HSE06": -3.42, "PBEsol": -3.31}], "agreement": {"margin": 0.1, "all methods": {"on_each_member's_sign": {"agree": 3, "disagree": 0}, "on_each_pair's_order": {"agree": 3, "disagree": 0}}, "HSE06 against r²SCAN": {"on_each_member's_sign": {"agree": 3, "disagree": 0}, "on_each_pair's_order": {"agree": 3, "disagree": 0}, "mean_difference": -0.0967, "mean_absolute_difference_as_percent_of_the_mean_size": 3.4, "mean_absolute_difference_in_changes_between_members_as_percent_of_their_mean_size": 1.2}, "PBEsol against r²SCAN": {"on_each_member's_sign": {"agree": 3, "disagree": 0}, "on_each_pair's_order": {"agree": 3, "disagree": 0}, "mean_difference": -0.02, "mean_absolute_difference_as_percent_of_the_mean_size": 0.9, "mean_absolute_difference_in_changes_between_members_as_percent_of_their_mean_size": 7.0}}}, {"quantity": "C 1s binding energy from the clean face's vacuum level, in eV", "methods_and_checks": ["Plane-wave PAW DFT in VASP 6.6.1, as the difference of total energies with and without a core hole, corrected on a surface for the hole's periodic images. Each functional takes the same structure, which r²SCAN+rVV10 in our DFT code relaxed, mostly from a learned potential's proposal. Each element's binding energies are tied to one measured line, so the functionals' agreement on their size shows little, and it's their changes between members that test them. The runs have a frozen core, and on our test molecules r²SCAN's 2p shifts of Al, Si, P and S were on average 6 to 7% larger than all-electron PySCF's, by up to 0.6 eV, and some metals' were off by as large a share or more. A small shift whose initial- and final-state parts nearly cancel can be off by a larger one. A member with unlike atoms of an element gives the sort that its note names. Unless the quantity names an element, that atom can be of another element from one member to the next, as the one that binds comes first. Outside metals each face has its own zero, its vacuum level, so a change of binding energy between faces includes that of their potentials, and spectra wouldn't show it as it stands. Members can differ in their site and coverage, and their own records have the known errors."], "members": [{"member": "AlMe3", "note": "1s of C in AlMe3, bonded to 3 H and Al, and to Mg of the surface; its sort is unchecked against measurements", "r²SCAN": 287.76, "HSE06": 287.74, "PBEsol": 287.85}, {"member": "AlMe2Cl", "note": "1s of C in AlMe2Cl, bonded to 3 H and Al; its sort is unchecked against measurements", "r²SCAN": 287.88, "HSE06": 287.87, "PBEsol": 287.95}], "agreement": {"margin": 0.1, "all methods": {"on_each_member's_sign": {"agree": 2, "disagree": 0}, "on_each_pair's_order": {"agree": 0, "disagree": 0, "too_close_to_tell": 1}}, "HSE06 against r²SCAN": {"on_each_member's_sign": {"agree": 2, "disagree": 0}, "on_each_pair's_order": {"agree": 1, "disagree": 0}, "mean_difference": -0.015, "mean_absolute_difference_as_percent_of_the_mean_size": 0.0, "mean_absolute_difference_in_changes_between_members_as_percent_of_their_mean_size": 8.3}, "PBEsol against r²SCAN": {"on_each_member's_sign": {"agree": 2, "disagree": 0}, "on_each_pair's_order": {"agree": 0, "disagree": 0, "too_close_to_tell": 1}, "mean_difference": 0.08, "mean_absolute_difference_as_percent_of_the_mean_size": 0.0, "mean_absolute_difference_in_changes_between_members_as_percent_of_their_mean_size": 16.7}}}, {"quantity": "shift from the substrate's own line, of a surface atom that the species has changed, in eV", "methods_and_checks": ["Plane-wave PAW DFT in VASP 6.6.1, as the difference of total energies with and without a core hole, corrected on a surface for the hole's periodic images. Each functional takes the same structure, which r²SCAN+rVV10 in our DFT code relaxed, mostly from a learned potential's proposal. Each element's binding energies are tied to one measured line, so the functionals' agreement on their size shows little, and it's their changes between members that test them. The runs have a frozen core, and on our test molecules r²SCAN's 2p shifts of Al, Si, P and S were on average 6 to 7% larger than all-electron PySCF's, by up to 0.6 eV, and some metals' were off by as large a share or more. A small shift whose initial- and final-state parts nearly cancel can be off by a larger one. A member with unlike atoms of an element gives the sort that its note names. Unless the quantity names an element, that atom can be of another element from one member to the next, as the one that binds comes first. Outside metals each face has its own zero, its vacuum level, so a change of binding energy between faces includes that of their potentials, and spectra wouldn't show it as it stands. Members can differ in their site and coverage, and their own records have the known errors."], "members": [{"member": "AlMe3", "note": "2p3/2 of surface Mg bonded to 5 O, and to C of the species; its sort is unchecked against measurements", "r²SCAN": 0.68, "HSE06": 0.71, "PBEsol": 0.65}, {"member": "AlMe2Cl", "note": "2p3/2 of surface Mg bonded to 5 O, and to Cl of the species; its sort is unchecked against measurements", "r²SCAN": 0.64, "HSE06": 0.67, "PBEsol": 0.61}, {"member": "AlCl3", "note": "2p3/2 of surface Mg bonded to 5 O, and to Cl of the species; its sort is unchecked against measurements", "r²SCAN": 0.78, "HSE06": 0.82, "PBEsol": 0.75}], "agreement": {"margin": 0.1, "all methods": {"on_each_member's_sign": {"agree": 3, "disagree": 0}, "on_each_pair's_order": {"agree": 1, "disagree": 0, "too_close_to_tell": 2}}, "HSE06 against r²SCAN": {"on_each_member's_sign": {"agree": 3, "disagree": 0}, "on_each_pair's_order": {"agree": 1, "disagree": 0, "too_close_to_tell": 2}, "mean_difference": 0.0333, "mean_absolute_difference_as_percent_of_the_mean_size": 4.8, "mean_absolute_difference_in_changes_between_members_as_percent_of_their_mean_size": null}, "PBEsol against r²SCAN": {"on_each_member's_sign": {"agree": 3, "disagree": 0}, "on_each_pair's_order": {"agree": 1, "disagree": 0, "too_close_to_tell": 2}, "mean_difference": -0.03, "mean_absolute_difference_as_percent_of_the_mean_size": 4.3, "mean_absolute_difference_in_changes_between_members_as_percent_of_their_mean_size": null}}}, {"quantity": "Cl 2p3/2 binding energy from the clean face's vacuum level, in eV", "methods_and_checks": ["Plane-wave PAW DFT in VASP 6.6.1, as the difference of total energies with and without a core hole, corrected on a surface for the hole's periodic images. Each functional takes the same structure, which r²SCAN+rVV10 in our DFT code relaxed, mostly from a learned potential's proposal. Each element's binding energies are tied to one measured line, so the functionals' agreement on their size shows little, and it's their changes between members that test them. The runs have a frozen core, and on our test molecules r²SCAN's 2p shifts of Al, Si, P and S were on average 6 to 7% larger than all-electron PySCF's, by up to 0.6 eV, and some metals' were off by as large a share or more. A small shift whose initial- and final-state parts nearly cancel can be off by a larger one. A member with unlike atoms of an element gives the sort that its note names. Unless the quantity names an element, that atom can be of another element from one member to the next, as the one that binds comes first. Outside metals each face has its own zero, its vacuum level, so a change of binding energy between faces includes that of their potentials, and spectra wouldn't show it as it stands. Members can differ in their site and coverage, and their own records have the known errors."], "members": [{"member": "AlMe2Cl", "note": "2p3/2 of Cl in AlMe2Cl, bonded to Al, and to Mg of the surface; its sort is unchecked against measurements", "r²SCAN": 203.35, "HSE06": 203.27, "PBEsol": 203.36}, {"member": "AlCl3", "note": "2p3/2 of Cl in AlCl3, bonded to Al, and to Mg of the surface; its sort is unchecked against measurements", "r²SCAN": 203.86, "HSE06": 203.79, "PBEsol": 203.86}], "agreement": {"margin": 0.1, "all methods": {"on_each_member's_sign": {"agree": 2, "disagree": 0}, "on_each_pair's_order": {"agree": 1, "disagree": 0}}, "HSE06 against r²SCAN": {"on_each_member's_sign": {"agree": 2, "disagree": 0}, "on_each_pair's_order": {"agree": 1, "disagree": 0}, "mean_difference": -0.075, "mean_absolute_difference_as_percent_of_the_mean_size": 0.0, "mean_absolute_difference_in_changes_between_members_as_percent_of_their_mean_size": 2.0}, "PBEsol against r²SCAN": {"on_each_member's_sign": {"agree": 2, "disagree": 0}, "on_each_pair's_order": {"agree": 1, "disagree": 0}, "mean_difference": 0.005, "mean_absolute_difference_as_percent_of_the_mean_size": 0.0, "mean_absolute_difference_in_changes_between_members_as_percent_of_their_mean_size": 2.0}}}]}